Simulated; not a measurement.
{"subject": "3C-SiC with P on 1.56% of the C sites (7.6×10²⁰ cm⁻³)", "series": ["Dopants on 1.56% of the C sites of 3C-SiC (7.6×10²⁰ cm⁻³)", "P on C in 3C-SiC"], "host": {"name": "3C-SiC", "space_group": "F-43m", "conventional_vectors_ang": {"a": [4.357, 0.0, 0.0], "b": [0.0, 0.0, 4.357], "c": [0.0, -4.357, 0.0]}, "about": "Its lattice was relaxed beforehand in our DFT code, with r²SCAN.", "conduction_edge_at": "X", "valence_edge_at": "Γ"}, "cell": {"about": "One neutral dopant in a periodic cell with the undoped lattice, so the dopants form an ordered array, all of them substitutional, with no pairs, clusters or compensating defects. It doesn't show whether so much can be dissolved, or how much of it would be active in a real sample. In particular, one neutral dopant can't form a negative DX centre by taking another's electron.", "formula": "Si64C63P", "nearest_dopants_apart_ang": 12.3, "vectors_ang": [[0.0, 8.713, 8.713], [8.713, 0.0, 8.713], [8.713, 8.713, 0.0]]}, "structure": {"method": "r²SCAN in VASP 6.6.1 (our patched build), on a k-mesh of 3×3×3, through Γ, with our own optimiser. PBEsol first relaxed 6 starts with no symmetry in a cell of 64 atoms: the dopant on its site, with its neighbours moved out or in, with a bond broken in either of two ways, and shaken. r²SCAN then relaxed the lowest few there, each with the symmetry that it nearly had, and the best once more with no symmetry and a bond stretched. The lowest, and up to three others that might be lower at this concentration, were then relaxed in this cell. A form with less symmetry is taken only if it's lower by about 0.03 eV. In r²SCAN, a dopant whose valence differs from the replaced atom's began with a moment, and unless one is given lost it, or was lower without it. A hybrid's own relaxation, which wasn't run, might trap a carrier that this leaves free.", "site": "C site, beside 4 Si", "point_group": "-43m", "keeps_the_site's_symmetry": true, "dopant's_move_ang": 0.0, "bonds_ang": ["Si 2.142", "Si 2.142", "Si 2.142", "Si 2.142"], "the_replaced_atom's_bonds_ang": ["Si 1.887", "Si 1.887", "Si 1.887", "Si 1.887"], "atoms_near_the_dopant_ang": ["P 0.000 0.000 0.000", "Si -1.237 1.237 1.237", "Si -1.237 -1.237 -1.237", "Si 1.236 1.237 -1.237", "Si 1.236 -1.237 1.237", "C 2.212 2.212 0.002", "C -2.212 -2.212 0.002", "C 2.212 0.002 2.212", "C -0.002 -2.212 2.212", "C -2.212 0.002 -2.212", "C -0.002 2.212 -2.212", "C 0.002 2.212 2.212", "C -2.212 -0.002 2.212", "C -2.212 2.212 -0.002", "C 0.002 -2.212 -2.212", "C 2.212 -0.002 -2.212", "C 2.212 -2.212 -0.002", "Si 1.090 3.281 1.090", "Si -3.281 -1.090 1.090", "Si 1.090 1.091 3.281", "Si -1.090 -1.090 3.281", "Si -3.281 1.091 -1.090", "Si -1.090 3.281 -1.090", "Si 1.090 -1.090 -3.281", "Si 1.090 -3.281 -1.090", "Si 3.281 -1.090 -1.090", "Si 3.281 1.091 1.091", "Si -1.090 -3.281 1.091", "Si -1.090 1.091 -3.281"]}, "lattice_strain": {"method": "r²SCAN in VASP 6.6.1 (our patched build): the doped cell's stress, less the undoped cell's and corrected for the plane waves' cutoff and the forces left on its atoms, over the host's stiffness. This is the strain that would free the cell, to first order, averaged over the dopant's orientations. It includes the free carriers' own effect. The bands below are at the undoped lattice, and the gap's further change is the undoped host's under this strain, in r²SCAN.", "known_error": "Against measured lattices, for 17 dopants in Si, Ge, diamond, GaAs, GaSb and two oxides, the median error in the strain over the dopants' density was 0.25 Å³, or 9%, with every sign right, which passed our check. In those oxides, Nb's in SrTiO₃ was 1% too large, and Sn's in In₂O₃ 37% too small. It has no layered host.", "mean_linear_strain_percent": 0.291, "linear_strain_over_the_dopants'_density_ang3": 3.85, "gap's_further_change_eV": 0.006}, "bands": {"method": "Each method is a self-consistent run in VASP 6.6.1 (our patched build) on the structure above, with a Gaussian smearing of 0.08 eV and no spin–orbit coupling. Our own script unfolds its orbitals by projecting them on the host's Bloch states. A doped cell's band edge is where most of the weight of the host's edge state has gone, so the dopant's own states may lie in the gap beyond it. Where the dopant splits degenerate states, an edge or valley is the mean of those that fold onto one k-point of the cell. Changes are from the same cell with no dopant, and an edge's own shift is against the mean potential at the cores of the host's atoms beyond the dopant's neighbours. A share on an atom is that of the weight within all the atoms' spheres. Carriers count as free where over half of their orbital (or 35%, if that gives a whole number of them) lies on the host's few states nearest the edge, or nearly all on its nearest dozen, and the edge itself holds some. Two filled orbitals that share one such state evenly count as one. The plane waves reach 430 eV, with the PAW files C_GW, P_GW and Si_GW. The undoped host's Fermi surface for that many carriers comes from fine k-meshes of its primitive cell, in the same method, at 0 K, and gives the rigid bands' values. The unfolded band's shift and slope at 2 pairs of k-points then give the values with the dopant, and those with the same carriers in a uniform background in its place. Those points lie away from the array's Bragg planes, on HSE06's surface for the nearest of 0.5, 1, 2 or 3 carriers in the cell. An ordered array also slows an orbital just by mixing in the host's states that it folds nearby, as a random alloy wouldn't. So the slope is divided by that which the same mixture of up to 14 of the nearest would have in the rigid bands. The Fermi level and the edges keep the array's repulsion between those states, except among nearly level ones, whose mean is taken. The optical mass is ne²/ε₀ωp², with ωp unscreened, so a measured plasma edge lies lower by about √ε∞. It has no enhancement by phonons. None of these functionals has the carriers' dynamical screening, which narrows a real doped crystal's gap, and only the hybrid has part of their exchange. The array folds host states near the conduction edge onto each other, and the dopant's self-consistent potential mixes them. The scattering potential is the root-mean-square matrix element between those that first become nearly level, about 0.00 eV from the edge and 1.44 Å⁻¹ apart, times the cell's volume. Where a second band is nearly level at the same wavevector, the mean includes the element with it too, which may be zero by symmetry. In the Born approximation the rate of scattering between them goes as its square. It isn't a mobility, and says nothing of scattering between other states. It's left out where the dopant mixes them strongly with further levels.", "known_error": "The masses missed our check against measured plasma energies: for 10 pairs of host and dopant, HSE06's median error was 32%, and the meta-GGAs' 19 to 34%. In HSE06, Mo in In₂O₃ got no mass, and counts as a miss. P in Ge was within 1%, Sn in In₂O₃ about 10% too light, C in GaAs 45% too heavy, and Nb in SrTiO₃ 65% too light. Two labs' masses for Al in ZnO themselves differ by a factor of 1.8. The rise of the absorption edge, or of the Fermi level over the valence edge, missed our check: for 10 donors in oxides and GaN, HSE06's was always above the measured one, by a median of 0.24 eV, or 82%, and the meta-GGAs' by 0.23 to 0.29 eV. It had the right order in 39 of the 41 pairs of one lab's samples that differ by over 0.05 eV. The gap's narrowing by carriers missed our check: for Si in β-Ga₂O₃ and Zn in GaAs, HSE06 gave only about 12% of that inferred from measurements, and the meta-GGAs about 5%. In our tests on F in ZnO and Al in Si, a cutoff of 620 eV with finer grids moved the meta-GGAs' change of gap, Fermi level and mass by at most 1%. For Al in 54 atoms of Si, a finer k-mesh moved HSE06's by 3%, 1% and under 1%. The array's shape matters. For 147 dopants in two shapes of cell, scaled to one concentration, r²SCAN's change of gap differed by a median of 0.012 eV (28% of it), and for one in ten by over 0.04 eV, or more than its own size. Between two shapes of cell, for 120 donors and acceptors in r²SCAN, the dopant's effect on the Fermi level differed by a median of 0.006 eV (2% of its depth), and for one in ten by over 0.04 eV (9%). Its effect on the mass differed by under 4% of the mass for nine in ten.", "HSE06, a screened hybrid": {"k_mesh": "2×2×2, through Γ", "spin": "It was run without spin.", "outcome": "Each dopant gives 1 free electron to the host's conduction band, or 7.6×10²⁰ cm⁻³.", "undoped_gap_eV": 2.223, "gap_change_eV": -0.084, "conduction_edge": {"shift_eV": -0.09, "weight_kept_percent": 99, "on_the_dopant_percent": 1.7, "split_between": [{"shift_eV": -0.214, "weight_percent": 33}, {"shift_eV": -0.03, "weight_percent": 67}]}, "valence_edge": {"shift_eV": -0.007, "weight_kept_percent": 99, "on_the_dopant_percent": 2.2}, "free_electrons": {"with_the_dopant": {"fermi_level_above_the_conduction_edge_eV": 0.417, "fermi_level_above_the_valence_edge_eV": 2.557, "optical_mass_in_electron_masses": 0.33, "unscreened_plasma_energy_eV": 1.78}, "undoped_in_a_uniform_background": {"gap_change_eV": -0.034, "fermi_level_above_the_conduction_edge_eV": 0.436, "optical_mass_in_electron_masses": 0.331, "unscreened_plasma_energy_eV": 1.77}, "undoped_with_rigid_bands": {"fermi_level_above_the_conduction_edge_eV": 0.431, "optical_mass_in_electron_masses": 0.335, "unscreened_plasma_energy_eV": 1.77, "states_at_the_fermi_level_per_eV_cm3": 2.8e+21}}, "band_at_the_fermi_surface": {"slope_over_the_undoped_band's": 1.01, "at_each_pair_of_k_points": [1.01, 1.01], "with_only_the_seven_nearest_put_down_to_the_array": 1.01, "with_the_array's_own_slowing": 1.02, "weight_kept_percent": 95, "on_the_dopant_percent": 1.9, "mostly_in_its_shell": "s", "on_the_replaced_atom_when_undoped_percent": 0.4}, "scattering_potential_for_electrons_eV_ang3": 81.0}, "r²SCAN, a meta-GGA": {"k_mesh": "6×6×6, through Γ", "spin": "It was run without spin.", "outcome": "Each dopant gives 1 free electron to the host's conduction band, or 7.6×10²⁰ cm⁻³.", "undoped_gap_eV": 1.72, "gap_change_eV": -0.054, "conduction_edge": {"shift_eV": -0.062, "weight_kept_percent": 99, "on_the_dopant_percent": 1.7, "split_between": [{"shift_eV": -0.177, "weight_percent": 33}, {"shift_eV": -0.006, "weight_percent": 67}]}, "valence_edge": {"shift_eV": -0.008, "weight_kept_percent": 99, "on_the_dopant_percent": 2.1}, "free_electrons": {"with_the_dopant": {"fermi_level_above_the_conduction_edge_eV": 0.404, "fermi_level_above_the_valence_edge_eV": 2.071, "optical_mass_in_electron_masses": 0.342, "unscreened_plasma_energy_eV": 1.75}, "undoped_in_a_uniform_background": {"gap_change_eV": -0.006, "fermi_level_above_the_conduction_edge_eV": 0.422, "optical_mass_in_electron_masses": 0.342, "unscreened_plasma_energy_eV": 1.75}, "undoped_with_rigid_bands": {"fermi_level_above_the_conduction_edge_eV": 0.421, "optical_mass_in_electron_masses": 0.343, "unscreened_plasma_energy_eV": 1.74, "states_at_the_fermi_level_per_eV_cm3": 2.9e+21}, "rigid_bands'_change_with_spin_orbit_coupling": {"fermi_level's_depth_eV": 0.0, "optical_mass_percent": 0}}, "band_at_the_fermi_surface": {"slope_over_the_undoped_band's": 1.0, "at_each_pair_of_k_points": [1.0, 1.0], "with_only_the_seven_nearest_put_down_to_the_array": 1.0, "with_the_array's_own_slowing": 1.01, "weight_kept_percent": 95, "on_the_dopant_percent": 1.9, "mostly_in_its_shell": "s", "on_the_replaced_atom_when_undoped_percent": 0.4}, "scattering_potential_for_electrons_eV_ang3": 75.0}, "TASK, a meta-GGA made for band gaps": {"k_mesh": "6×6×6, through Γ", "spin": "It was run without spin.", "outcome": "Each dopant gives 1 free electron to the host's conduction band, or 7.6×10²⁰ cm⁻³.", "undoped_gap_eV": 1.99, "gap_change_eV": -0.075, "conduction_edge": {"shift_eV": -0.081, "weight_kept_percent": 99, "on_the_dopant_percent": 1.8, "split_between": [{"shift_eV": -0.209, "weight_percent": 33}, {"shift_eV": -0.018, "weight_percent": 67}]}, "valence_edge": {"shift_eV": -0.007, "weight_kept_percent": 99, "on_the_dopant_percent": 2.2}, "free_electrons": {"with_the_dopant": {"fermi_level_above_the_conduction_edge_eV": 0.43, "fermi_level_above_the_valence_edge_eV": 2.346, "optical_mass_in_electron_masses": 0.32, "unscreened_plasma_energy_eV": 1.8}, "undoped_in_a_uniform_background": {"gap_change_eV": -0.023, "fermi_level_above_the_conduction_edge_eV": 0.451, "optical_mass_in_electron_masses": 0.32, "unscreened_plasma_energy_eV": 1.8}, "undoped_with_rigid_bands": {"fermi_level_above_the_conduction_edge_eV": 0.45, "optical_mass_in_electron_masses": 0.321, "unscreened_plasma_energy_eV": 1.8, "states_at_the_fermi_level_per_eV_cm3": 2.7e+21}}, "band_at_the_fermi_surface": {"slope_over_the_undoped_band's": 1.0, "at_each_pair_of_k_points": [1.0, 1.0], "with_only_the_seven_nearest_put_down_to_the_array": 1.0, "with_the_array's_own_slowing": 1.01, "weight_kept_percent": 95, "on_the_dopant_percent": 2.0, "mostly_in_its_shell": "s", "on_the_replaced_atom_when_undoped_percent": 0.4}, "scattering_potential_for_electrons_eV_ang3": 84.0}, "LAK, a meta-GGA made for gaps and bonding": {"k_mesh": "6×6×6, through Γ", "spin": "It was run without spin.", "outcome": "Each dopant gives 1 free electron to the host's conduction band, or 7.6×10²⁰ cm⁻³.", "undoped_gap_eV": 2.134, "gap_change_eV": -0.081, "conduction_edge": {"shift_eV": -0.088, "weight_kept_percent": 99, "on_the_dopant_percent": 1.8, "split_between": [{"shift_eV": -0.226, "weight_percent": 33}, {"shift_eV": -0.02, "weight_percent": 66}]}, "valence_edge": {"shift_eV": -0.007, "weight_kept_percent": 99, "on_the_dopant_percent": 2.0}, "free_electrons": {"with_the_dopant": {"fermi_level_above_the_conduction_edge_eV": 0.385, "fermi_level_above_the_valence_edge_eV": 2.439, "optical_mass_in_electron_masses": 0.349, "unscreened_plasma_energy_eV": 1.73}, "undoped_in_a_uniform_background": {"gap_change_eV": -0.025, "fermi_level_above_the_conduction_edge_eV": 0.411, "optical_mass_in_electron_masses": 0.35, "unscreened_plasma_energy_eV": 1.73}, "undoped_with_rigid_bands": {"fermi_level_above_the_conduction_edge_eV": 0.41, "optical_mass_in_electron_masses": 0.351, "unscreened_plasma_energy_eV": 1.72, "states_at_the_fermi_level_per_eV_cm3": 3e+21}}, "band_at_the_fermi_surface": {"slope_over_the_undoped_band's": 1.0, "at_each_pair_of_k_points": [1.0, 1.01], "with_only_the_seven_nearest_put_down_to_the_array": 1.0, "with_the_array's_own_slowing": 1.02, "weight_kept_percent": 93, "on_the_dopant_percent": 2.0, "mostly_in_its_shell": "s", "on_the_replaced_atom_when_undoped_percent": 0.4}, "scattering_potential_for_electrons_eV_ang3": 91.0}, "agreement": "The methods agree on the number of free carriers. At the undoped lattice the gap narrows in HSE06, r²SCAN, TASK and LAK. Against the rigid bands', the optical mass changes by no more than 8% in HSE06, r²SCAN, TASK and LAK."}, "run_times": ["PBEsol relaxation of a doped cell in VASP, 6 runs (64 atoms): 121 to 259 s each on 8 vCPUs (AMD EPYC, Intel Xeon).", "r²SCAN relaxation of a doped cell in VASP, 2 runs (64 to 128 atoms): 550 to 1,547 s each on 16 vCPUs (AMD EPYC).", "r²SCAN relaxation of a doped cell in VASP (64 atoms): 1,619 s on 32 vCPUs (AMD EPYC).", "r²SCAN bands of the doped cell in VASP (128 atoms): 1,322 s on 32 vCPUs (Intel Xeon).", "r²SCAN stress of the doped cell in VASP (128 atoms): 2,002 s on 32 vCPUs (AMD EPYC).", "r²SCAN stress of the undoped cell in VASP (128 atoms): 2,043 s on 32 vCPUs (AMD EPYC).", "r²SCAN bands of the undoped cell in VASP (128 atoms): 994 s on 32 vCPUs (Intel Xeon).", "r²SCAN bands of the undoped cell with carriers in a uniform background in VASP (128 atoms): 1,237 s on 32 vCPUs (AMD EPYC).", "TASK bands of the doped cell in VASP (128 atoms): 1,544 s on 32 vCPUs (AMD EPYC).", "TASK bands of the undoped cell in VASP (128 atoms): 1,494 s on 32 vCPUs (AMD EPYC).", "TASK bands of the undoped cell with carriers in a uniform background in VASP (128 atoms): 1,026 s on 32 vCPUs (AMD EPYC).", "LAK bands of the doped cell in VASP (128 atoms): 1,383 s on 32 vCPUs (AMD EPYC).", "LAK bands of the undoped cell in VASP (128 atoms): 1,757 s on 32 vCPUs (AMD EPYC).", "LAK bands of the undoped cell with carriers in a uniform background in VASP (128 atoms): 1,319 s on 32 vCPUs (AMD EPYC).", "HSE06 bands of the doped cell in VASP (128 atoms): 11,669 s on 32 vCPUs (AMD EPYC).", "HSE06 bands of the undoped cell in VASP (128 atoms): 10,121 s on 32 vCPUs (AMD EPYC).", "HSE06 bands of the undoped cell with carriers in a uniform background in VASP (128 atoms): 8,777 s on 32 vCPUs (AMD EPYC)."]}